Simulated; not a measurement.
{"material": "amorphous Ge₄₀Zn₃₇B₂₃ oxide", "family": "silicate glasses and oxynitrides", "design": {"base": "B", "second": "Ge", "second_percent": 40, "third": "Zn", "third_percent": 37, "fourth": null, "fourth_percent": 0, "nitrogen": 0}, "nominal_atomic_percent": {"B": 9.15, "Ge": 15.9, "O": 60.24, "Zn": 14.71}, "method": "One cell of this glass, which learned potentials quenched from the melt and DFT then relaxed. One cell's values scatter about the glass's. Springs kept the hot anions from pairing. So fast a quench leaves more disorder than a real glass has, and the composition may really crystallise or unmix. VASP then calculated the cells in r²SCAN+rVV10 at one k-point, without spin. A cell counts as relaxed if no force is over 0.15 eV/Å. A learned potential proposes how the ions follow a strain or a field, and directions in which it slides are pinned. That can leave one cell's modulus a fifth too high. The moduli are Voigt's averages, an upper bound. Neighbours are counted within 1.32 times the cation's usual distance to its three nearest anions, and their means are over the cations. The mean bond length averages each kind of bond's median. The formation energy is from the elements' crystals and molecules, whose runs had their own cutoff and k-meshes, with no correction. The electrons' responses are plain r²SCAN's. The spectrum is of independent electrons on a finer mesh, with the empty bands raised by HSE06's shift. Tauc's line is fitted where α is 30,000 to 200,000 per cm, and no gap is given where it ends well below the cells' lowest transitions. The index is at 633 nm, from ε∞ in a finite field, with that spectrum's dispersion.", "check_against_measurements": {"summary": "Against measurements on dense films and bulk glasses of oxides and oxynitrides, this method's mean error, and its root-mean-square error in a change, were: density 1% low and 5% (45 cases); Young's modulus 18% low and 21% (29 cases); index 1% high and 3% (34 cases); dielectric constant κ 3% low and 37% (76 cases); Tauc gap 13% low and 23% (31 cases, and 1 with no value). Over amorphous materials of all sorts, they were 1% high and 2% for 50 bond lengths, and 1% high and 13% for 53 coordination numbers. No formation energy or thermal conductivity was compared.", "properties": {"density": {"bar": "met", "least_change_taken_as_resolved": "12%"}, "Young's modulus": {"bar": "missed, with an error in a change of 21% (23% among films), against a bar of 11% and 64% for predicting no change", "least_change_taken_as_resolved": "26%"}, "refractive index": {"bar": "missed, with an error in a change of 4.1% among films, against a bar of 3.5% and 19% for predicting no change", "least_change_taken_as_resolved": "7%"}, "dielectric constant κ": {"bar": "missed, with an error in a change of 37% (45% among films), against a bar of 15% and 90% for predicting no change", "least_change_taken_as_resolved": "57%"}, "Tauc gap": {"bar": "missed, with an error in a change of 23%, against a bar of 9% and 39% for predicting no change", "least_change_taken_as_resolved": "26%"}, "mean bond length": {"bar": "missed, with an error in a change of 2.7% among films, against a bar of 2% and 22% for predicting no change", "least_change_taken_as_resolved": "4%"}, "mean coordination number": {"bar": "missed, with an error in a change of 13% (15% among films), against a bar of 10% and 69% for predicting no change", "least_change_taken_as_resolved": "17%"}}}, "atoms_in_the_cell": {"B": 10, "Ge": 16, "O": 62, "Zn": 15}, "density_g_per_cm3": 4.353, "youngs_modulus_gpa": 77.389, "mean_coordination": 4.073, "mean_bond_length_angstrom": 1.793, "formation_energy_ev_per_atom": -1.881, "static_dielectric_constant": 8.298, "refractive_index": 1.781, "bulk_modulus_gpa": 65.215, "shear_modulus_gpa": 29.714, "electronic_dielectric_constant": 3.097, "hse06_gap_between_levels_at_gamma_ev": 3.586, "failures": [], "structure_from_the_learned_potential": {"cubic_cell_side_angstrom": 10.816, "positions_angstrom": {"B": [[7.64, 0.705, 3.378], [2.941, 0.991, 9.328], [9.091, 0.071, 1.508], [2.431, 7.414, 5.074], [6.172, 9.754, 6.156], [8.738, 7.669, 1.194], [0.29, 1.464, 1.344], [6.675, 4.536, 2.911], [2.061, 9.899, 4.987], [0.975, 4.239, 6.068]], "Ge": [[5.391, 1.42, 4.944], [9.321, 9.999, 9.677], [4.299, 10.567, 0.339], [8.699, 7.017, 9.206], [1.347, 3.697, 2.563], [3.536, 7.868, 10.211], [6.467, 7.359, 2.558], [6.817, 1.059, 9.976], [4.889, 2.808, 8.621], [8.909, 7.992, 4.089], [8.94, 10.699, 5.698], [10.29, 3.7, 10.439], [1.05, 6.05, 9.283], [5.552, 5.88, 9.355], [9.454, 5.737, 6.481], [7.228, 3.938, 5.345]], "O": [[0.525, 5.138, 10.673], [5.905, 10.484, 10.485], [8.379, 8.743, 8.942], [1.878, 8.625, 5.512], [0.537, 3.062, 6.65], [1.325, 2.265, 3.549], [5.077, 6.157, 7.732], [7.212, 5.725, 2.478], [3.86, 1.94, 9.79], [5.45, 4.087, 2.653], [0.263, 2.483, 9.426], [9.388, 7.204, 0.102], [2.247, 1.177, 8.209], [1.477, 8.177, 1.43], [9.485, 7.607, 2.425], [3.878, 1.922, 4.367], [8.721, 4.091, 6.256], [1.663, 0.15, 5.744], [5.678, 8.517, 6.35], [2.317, 6.928, 3.803], [6.436, 2.491, 5.869], [0.581, 2.831, 1.142], [3.935, 3.259, 7.292], [9.757, 1.246, 1.532], [7.666, 3.744, 3.572], [2.132, 5.03, 8.378], [4.783, 7.232, 2.794], [2.663, 10.02, 3.763], [7.172, 8.205, 3.951], [9.445, 9.85, 0.666], [7.994, 10.745, 2.302], [10.311, 6.499, 8.486], [0.184, 4.995, 2.948], [8.188, 6.59, 7.393], [1.884, 7.548, 9.66], [3.222, 6.829, 6.013], [8.991, 4.013, 0.815], [4.281, 8.713, 8.925], [5.624, 4.12, 9.582], [6.237, 1.709, 8.447], [3.959, 8.898, 0.83], [7.234, 6.133, 9.832], [1.203, 0.494, 1.355], [0.191, 10.009, 9.277], [2.174, 4.18, 5.43], [2.785, 4.407, 2.008], [7.503, 9.989, 6.359], [4.176, 0.858, 1.659], [9.002, 3.866, 9.091], [9.826, 0.666, 6.954], [6.218, 5.321, 5.245], [8.494, 0.985, 4.403], [8.471, 0.703, 9.537], [6.336, 1.142, 3.411], [5.268, 10.73, 5.801], [0.333, 5.454, 6.195], [9.729, 9.328, 4.853], [6.73, 2.272, 0.411], [2.86, 10.681, 10.109], [4.43, 6.39, 10.599], [7.393, 8.0, 1.209], [9.153, 6.468, 4.872]], "Zn": [[9.2, 4.584, 2.595], [3.868, 5.545, 2.958], [3.47, 5.062, 6.736], [7.515, 3.942, 10.365], [2.61, 0.914, 2.843], [4.016, 8.023, 7.246], [0.825, 0.029, 7.546], [5.409, 2.306, 1.877], [6.485, 6.804, 6.399], [1.76, 3.111, 8.323], [2.16, 2.111, 5.378], [9.731, 2.557, 7.796], [0.996, 9.632, 0.306], [2.996, 8.473, 2.617], [0.709, 6.727, 2.278]]}}, "structure_relaxed_by_dft": {"cubic_cell_side_angstrom": 10.735, "positions_angstrom": {"B": [[7.599, 0.688, 3.34], [3.004, 0.838, 9.234], [9.076, 0.056, 1.475], [2.278, 7.465, 5.103], [6.013, 9.675, 6.193], [8.715, 7.661, 1.19], [0.331, 1.499, 1.238], [6.782, 4.53, 2.859], [2.014, 9.915, 4.978], [0.927, 4.209, 5.996]], "Ge": [[5.337, 1.407, 4.909], [9.248, 9.924, 9.565], [4.448, 10.401, 0.315], [8.433, 6.968, 9.159], [1.402, 3.652, 2.541], [3.219, 7.647, 10.564], [6.471, 7.345, 2.602], [6.839, 1.136, 9.854], [4.834, 2.874, 8.606], [8.889, 7.959, 4.113], [8.812, 10.641, 5.686], [10.155, 3.776, 10.377], [0.999, 6.027, 9.059], [5.2, 6.045, 9.396], [9.377, 5.759, 6.597], [7.187, 3.932, 5.341]], "O": [[0.517, 5.212, 10.535], [5.993, 10.386, 10.252], [8.225, 8.714, 8.876], [1.853, 8.701, 5.627], [0.495, 3.036, 6.599], [1.243, 2.181, 3.465], [4.931, 5.898, 7.656], [7.312, 5.765, 2.563], [3.93, 1.76, 9.707], [5.638, 4.076, 2.359], [0.135, 2.509, 9.349], [9.279, 7.136, 0.07], [2.168, 1.092, 8.241], [1.825, 7.979, 1.072], [9.528, 7.617, 2.416], [3.864, 1.947, 4.252], [8.645, 4.085, 6.306], [1.606, 0.276, 5.673], [5.488, 8.469, 6.516], [2.055, 7.15, 3.785], [6.403, 2.459, 5.822], [0.577, 2.879, 1.081], [3.832, 3.132, 7.244], [9.74, 1.23, 1.499], [7.698, 3.716, 3.586], [2.074, 4.931, 8.248], [4.786, 7.067, 2.826], [2.595, 9.972, 3.73], [7.143, 8.228, 3.982], [9.452, 9.75, 0.636], [7.974, 10.655, 2.263], [10.127, 6.491, 8.306], [0.316, 5.01, 2.885], [7.942, 6.508, 7.411], [1.931, 7.516, 9.259], [3.059, 6.783, 5.976], [8.881, 4.066, 0.862], [4.506, 7.858, 9.26], [5.386, 4.195, 9.65], [6.288, 1.897, 8.371], [4.174, 8.8, 0.981], [6.934, 6.204, 9.89], [1.284, 0.545, 1.16], [0.188, 9.852, 9.109], [2.107, 4.129, 5.305], [2.957, 4.013, 1.991], [7.367, 9.882, 6.288], [4.198, 0.797, 1.595], [8.866, 4.042, 9.055], [9.662, 0.685, 6.962], [6.133, 5.275, 5.152], [8.452, 0.995, 4.36], [8.501, 0.763, 9.466], [6.283, 1.078, 3.384], [5.124, 10.661, 5.806], [0.307, 5.422, 6.134], [9.697, 9.304, 4.878], [6.74, 2.284, 0.41], [3.053, 10.338, 9.898], [4.028, 6.063, 0.137], [7.383, 8.031, 1.263], [9.061, 6.461, 4.948]], "Zn": [[9.251, 4.556, 2.638], [4.162, 5.383, 2.06], [3.434, 4.953, 6.574], [7.339, 4.093, 10.329], [2.633, 0.935, 2.77], [3.861, 7.779, 7.417], [0.759, 0.036, 7.428], [5.392, 2.253, 1.827], [6.275, 6.723, 6.375], [1.706, 3.019, 8.268], [2.141, 2.132, 5.279], [9.567, 2.628, 7.746], [1.116, 9.652, 0.118], [3.213, 8.422, 2.743], [0.775, 6.808, 2.294]]}}, "run_times": ["melt and quench on the learned potential PET-MAD-S 1.6 (with VASP's single points, to correct its pressure), 5 runs (96 to 103 atoms): 4,909 to 8,941 s each on 4 vCPUs (AMD EPYC, Intel Xeon).", "r²SCAN+rVV10 relaxation in VASP, 6 runs (96 to 103 atoms): 582 to 2,426 s each on 16 vCPUs (AMD EPYC, Intel Xeon).", "r²SCAN response to a field in VASP, 4 runs (96 to 103 atoms): 2,448 to 2,994 s each on 16 vCPUs (AMD EPYC).", "r²SCAN+rVV10 force constants in VASP, 4 runs (96 to 103 atoms): 1,263 to 1,841 s each on 16 vCPUs (AMD EPYC).", "r²SCAN+rVV10 elastic constants in VASP, with no result: 3,491 s on 16 vCPUs (AMD EPYC).", "HSE06 levels in VASP, 4 runs (96 to 103 atoms): 240 to 437 s each on 16 vCPUs (AMD EPYC, Intel Xeon).", "r²SCAN optical spectrum in VASP, 4 runs (96 to 103 atoms): 709 to 1,954 s each on 16 vCPUs (AMD EPYC, Intel Xeon).", "melt and quench on the learned potential PET-MAD-S 1.6 (with VASP's single points, to correct its pressure) (98 atoms): 2,806 s on 16 vCPUs (AMD EPYC).", "r²SCAN+rVV10 elastic constants in VASP, 5 runs (96 to 103 atoms): 1,780 to 2,865 s each on 16 vCPUs (AMD EPYC, Intel Xeon)."]}